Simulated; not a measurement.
{"formula": "Ti3O5(OH)2", "space_group": "C2/m", "property": "the gap in a hybrid made for molecules, with unscreened exchange at long range", "method": {"name": "a long-range corrected hybrid, starting from the crystal as relaxed in r²SCAN+rVV10", "program": "dft", "settings": {"hybrid": "CAM-B3LYP"}, "run_in": "CAM-B3LYP", "as_run": ["The DFT code calculated the crystal as relaxed in r²SCAN+rVV10, with no atom moved, in CAM-B3LYP, which has 19% exact exchange at short range and 65% at long range, with parameters fitted to molecules."], "in_general": "CAM-B3LYP (Yanai et al., 2004) and LC-ωPBE (Vydrov and Scuseria, 2006) lack a crystal's screening. Spin–orbit coupling and zero-point motion are left out. Allowing for those, in our tests CAM-B3LYP's gaps were 1 to 3 eV too wide in semiconductors and main-group oxides, and LC-ωPBE's 4 to 5, reaching 5 and 7 with partly filled d shells. CAM-B3LYP was within about 1 eV in alkali halides and alkaline-earth fluorides. The DFT code gives the levels and the moments. Our own scripts find the band edges, taking levels between the k-mesh's points from a like hybrid of shorter range."}, "notes": ["The DFT code calculated the crystal as relaxed in r²SCAN+rVV10, with no atom moved, in CAM-B3LYP, which has 19% exact exchange at short range and 65% at long range, with parameters fitted to molecules."], "values": {"band_gap_by_CAM-B3LYP_in_eV": 7.96}, "structure": {"cell": {"a": 15.793, "b": 3.724, "c": 9.412, "beta": 98.29}, "sites": [["Ti", "4i", 0.1229, 0, 0.349], ["Ti", "4i", 0.1736, 0, 0.0172], ["Ti", "4i", 0.2286, 0, 0.7162], ["O", "4i", 0.0131, 0, 0.3581], ["O", "4i", 0.0779, 0, 0.1165], ["O", "4i", 0.133, 0, 0.8322], ["O", "4i", 0.1695, 0, 0.545], ["O", "4i", 0.2393, 0, 0.244], ["O", "4i", 0.2936, 0, 0.9545], ["O", "4i", 0.3467, 0, 0.6699], ["H", "4i", 0.0163, 0, 0.104], ["H", "4i", 0.044, 0, 0.6983]], "relaxed_in": "r²SCAN+rVV10", "starting_structure": "a calculated one from the Materials Project"}, "notes_on_the_results": {"notes": ["Band gap (CAM-B3LYP): 7.96 eV, indirect, from a point near k = (0.22, 0.13, 0.2) to the zone-boundary point k = (1, 0, 0). The least direct gap is 8.02 eV, at a point near k = (0.3, 0, 0.2). r²SCAN+rVV10's own gap is 3.54 eV, and its least direct gap is 3.59 eV. Here k is in the reciprocal axes of the conventional cell."]}, "run_times": {"this_calculation": ["CAM-B3LYP single point (24 atoms, 25 k-points): 43 s on 16 vCPUs (AMD EPYC).", "The DFT code, double-range-separated hybrid single point with band energies (24 atoms, 25 k-points, bands at 11 k-points): 2.7 min on 16 vCPUs (Intel Xeon).", "Together these used 55 vCPU-minutes."]}}